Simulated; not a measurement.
{"formula": "Li3YI6", "space_group": "C2", "property": "band gap", "method": {"name": "HSE06, without phonons or spin–orbit coupling, but for the values that name the coupling", "program": "dft"}, "notes": ["The change that spin–orbit coupling makes to the gap is from HSE06 made self-consistent with it.", "Coordinates of k are in the reciprocal axes of the conventional cell."], "values": {"band_gap_eV": 4.06, "gap_type": "indirect", "valence_top_at": "Γ", "conduction_bottom_at": "zone-boundary point k = (0, 1, 0)", "least_direct_gap_eV": 4.11, "least_direct_gap_at": "zone-boundary point k = (0, 1, 0)", "band_gap_with_spin_orbit_eV": 3.68, "least_direct_gap_with_spin_orbit_eV": 3.95}, "structure": {"cell": {"a": 7.382, "b": 12.784, "c": 7.378, "beta": 109.32}, "sites": [["Li", "2a", 0, 0, 0], ["Li", "2a", 0, 0.3427, 0], ["Li", "2b", 0, 0.5134, 0.5], ["Y", "2a", 0, 0.6699, 0], ["I", "4c", 0.2446, 0.5015, 0.254], ["I", "4c", 0.2447, 0.166, 0.2462], ["I", "4c", 0.2513, 0.8383, 0.2441]], "relaxed_in": "r²SCAN+rVV10", "starting_structure": "a calculated one, made by putting other elements into a structure from the Materials Project or the Crystallography Open Database and relaxing it with the learned potential PET-OMat"}, "ground_state": {"method": "r²SCAN+rVV10", "program": "dft", "energy_above_hull_meV_per_atom": 2, "band_gap_eV": 3.47, "band_gap_with_spin_orbit_eV": 3.12, "magnetic_order": "none"}, "notes_on_the_results": {"on_the_method": {"known_error": "In our tests on ten ionic halides to which it gave 4 to 6 eV, HSE06 was 1.1 to 2.6 eV narrower than the measured band gap."}}, "run_times": {"this_property": ["HSE06 single point with band energies, 2 runs (10 atoms): 9 s (18 k-points, bands at 1 k-point) and 33 s (3×3×3 k-mesh, bands at 7 k-points) on 16 vCPUs.", "HSE06+SOC single point with band energies (10 atoms, 18 k-points, bands at 1 k-point): 2.0 min on 16 vCPUs (Intel Xeon).", "Together these used 44 vCPU-minutes."]}}